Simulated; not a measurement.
{"formula": "NaAc2OsO6", "space_group": "P2_1/c", "property": "refractive index and optical absorption", "method": {"name": "r²SCAN by independent particles, moved to HSE06's gap, without excitons, local fields, phonons or spin–orbit coupling", "program": "dft", "known_error": "We have no test on magnets, and in our tests on 54 other crystals with direct gaps over 1.2 eV, it missed the refractive index measured below the gap by 3% on average."}, "notes": ["In a magnet one shift for all transitions is crude, and those within an ion's own shell, which colour many such crystals, are missing. If p, d or f levels of Os form a band edge, spin–orbit coupling mixes them, which can brighten a weak or forbidden transition, though not one that parity forbids.", "Spin–orbit coupling, which is left out, may change the gap and this spectrum.", "The onsets share the error of HSE06's gap. In our one test on a magnet of a 4d or 5d metal HSE06's gap was about 2 eV wider than the measured one, and in 44 magnetic insulators of 3d metals it missed by 0.7 eV on average.", "The remaining notes are on the crystal's structure and ground state.", "With spin–orbit coupling a gap in r²SCAN is usually too narrow, so it needn't be nearer the real one than the gap without.", "The magnetic orders were compared without spin–orbit coupling, which is strong on Os, and can change which is lowest.", "r²SCAN can choose the wrong magnetic order, or give one to a crystal that really has none."], "caution": "The crystal's structure or ground state is in some doubt; see the notes after the results.", "structure": {"cell": {"a": 5.771, "b": 5.951, "c": 10.022, "beta": 125.08}, "sites": [["Na", "2a", 0, 0, 0], ["Ac", "4e", 0.2387, 0.0514, 0.749], ["Os", "2d", 0.5, 0, 0.5], ["O", "4e", 0.1818, 0.1857, 0.4585], ["O", "4e", 0.2692, 0.7266, 0.4512], ["O", "4e", 0.3538, 0.0276, 0.2685]], "relaxed_in": "r²SCAN", "starting_structure": "a calculated one from the Alexandria database"}, "values": {"refractive_index_at_long_wavelengths": 2.13, "electronic_permittivity": 4.52, "refractive_index_at_589_nm": 2.21, "refractive_index_at_589_nm_by_polarisation": {"at 4° from c": 2.18, "at 42° from a": 2.2, "at 26° from b": 2.25}, "birefringence_at_long_wavelengths": 0.044, "birefringence_at_589_nm": 0.074, "abbe_number": null, "onset_of_direct_absorption_at_1_per_μm_eV": 2.81, "onset_above_band_gap_eV": 0.25, "onset_of_direct_absorption_at_10_per_μm_eV": 2.91, "direct_absorption_at_589_nm_per_μm": 0, "efficiency_of_an_ideal_solar_cell_0.5_μm_thick_by_direct_absorption_percent": 6.0}, "ground_state": {"method": "r²SCAN", "program": "dft", "energy_above_hull_meV_per_atom": 0, "magnetic_order": "antiferromagnetic"}, "notes_on_the_results": {"notes": ["Every transition is moved up by 1.21 eV, which makes the least direct gap 2.56 eV, as in HSE06. That is also its band gap.", "The transition across r²SCAN's least direct gap is forbidden or nearly so: its Kane energy 2|p|²/m is under 0.01 eV. No transition at that point up to 3.0 eV higher has a mean Kane energy of 1 eV.", "The polarisations' onsets lie close together: their spread, from where one reaches 1 per μm to where all do, is 0.05 eV.", "Up to 10 eV, the mean ε₂, smoothed by 0.1 eV, has peaks of 1.7 at 3.0 eV and 4.3 at 5.0 eV.", "The mean index rises by 0.1060 from 656 to 486 nm, for an Abbe number of 11.4, which doesn't count, since the crystal absorbs at or near those wavelengths.", "Sunlight (AM1.5G) offers 5.5 mA/cm² above the band gap of 2.56 eV, of which a film 500 nm thick on a mirror, with no reflection at its front, absorbs 2.9. With only the radiative loss of a perfect absorber with that gap, a film's efficiency would be 6.0%.", "The remaining notes are on the crystal's structure and ground state.", "The ground state's band edges weren't searched for again with spin–orbit coupling, so its gap with that may be too wide.", "Without a U, the gap in r²SCAN of a compound with moments on an open d shell can be several times too narrow."]}, "run_times": {"this_property": ["HSE06 single point with band energies (40 atoms, 8 k-points, bands at 1 k-point, spin-polarised): 88 s on 32 vCPUs (Intel Xeon).", "r²SCAN single point with independent-particle optics, 2 runs (40 atoms, 80 k-points, spin-polarised): 5.9 min (1 k-point for the optics, 167 empty bands) and 3.2 h (236 empty bands, k·p interpolation between the k-points) on 16 vCPUs (Intel Xeon).", "Together these used 54 vCPU-hours."]}}